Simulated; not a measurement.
{"formula": "Na3Sc2InO6", "space_group": "C2/m", "property": "spin–orbit splittings at the band edges", "method": {"name": "r²SCAN with spin–orbit coupling", "program": "dft", "known_error": "In our tests on 11 semiconductors with no atom heavier than tellurium, r²SCAN's split-off energies were typically 5% under the measured ones (in Carrier and Wei, arXiv:cond-mat/0403409), while its gaps are usually too narrow, and its spin splittings have had only one test against measurement (Sakano et al., arXiv:1205.3005)."}, "notes": ["The bands, and so the gap, were made self-consistent with spin–orbit coupling, with no atom moved.", "The crystal has an inversion, which with time reversal keeps every level twofold, so no band's spins are split.", "Coordinates of k are in the reciprocal axes of the conventional cell.", "The remaining notes are on the crystal's structure and ground state.", "The gap in r²SCAN is typically 20 to 30% too narrow, by our tests."], "values": {"r²SCAN_gap_without_the_coupling_eV": 4.3, "r²SCAN_gap_with_the_coupling_eV": 4.31, "valence_top_at": "zone-boundary point k = (0, 1, 0)", "conduction_bottom_at": "Γ", "valence_spin_splitting_meV": 0, "valence_spin_splitting_coefficient_α_eV_Å": 0, "conduction_spin_splitting_meV": 0, "conduction_spin_splitting_coefficient_α_eV_Å": 0}, "structure": {"cell": {"a": 5.511, "b": 9.544, "c": 5.73, "beta": 108.71}, "sites": [["Na", "2a", 0, 0, 0], ["Na", "4g", 0, 0.3337, 0], ["Sc", "4h", 0, 0.1667, 0.5], ["In", "2d", 0, 0.5, 0.5], ["O", "4i", 0.2276, 0, 0.7093], ["O", "8j", 0.2406, 0.329, 0.7084]], "relaxed_in": "r²SCAN", "starting_structure": "a calculated one from the Alexandria database"}, "ground_state": {"method": "r²SCAN", "program": "dft", "energy_above_hull_meV_per_atom": 20, "magnetic_order": "none"}, "notes_on_the_results": {"notes": ["Without the coupling, neither edge is a threefold level that lies clear of the other bands, so no split-off energy is given."]}, "run_times": {"this_property": ["r²SCAN+SOC single point with band energies (12 atoms, 4×4×4 k-mesh, with a search for the band edges over many further k-points): 8 s on 16 vCPUs (Intel Xeon)."]}}